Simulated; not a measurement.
{"film": "Rh", "face": "Rh(111)", "precursor": "Rh(acac)(cod)", "co_reactants": ["NH3"], "abbreviations": {"Hacac": "acetylacetone (enol), C5H8O2", "acac": "acetylacetonate, C5H7O2", "cod": "1,5-cyclooctadiene, C8H12"}, "about": "A calculated cycle of thermal atomic layer deposition (ALD), in growth on one face of the film itself, so it says nothing of nucleation on another material. Its values are calculated, and use a measurement only where they say so. The precursor and the process may never have been tried, and volatility wasn't calculated. * marks an adsorbed species, (g) a gas and (s) a solid. Formulas show which atoms are joined, and no multiple bonds.", "caveat": "In rev-vdW-DF2's tests of this slab with Cl, CO and an adatom, a finer k-mesh than the energies' moved an energy of adsorption by up to 0.01 eV (0.6%), a wider cell (where the site was the same) by 0.04 eV (2.1%), and more held layers by 0.06 eV (3.0%), where the percentages are of those energies' mean size. The clean slab has no moment in rev-vdW-DF2, but r²SCAN+rVV10 has a magnetic state that is 3 meV an atom lower, which isn't used.", "series": ["Thermal ALD on Rh(111) with NH3, in which the metal's precursor changes", "Thermal ALD on Rh(111) from Rh(acac)(cod), in which the co-reactant changes", "Thermal ALD from Rh(acac)(cod) and NH3, in which the film or its face changes"], "conditions": "Rh(acac)(cod) at 10 Pa for 2 s, then NH3 at 100 Pa for 10 s, each followed by 5 s in vacuum.", "method": {"slab": "The slab was cut from the crystal at rev-vdW-DF2's lattice (a = 3.811 Å), and is 6.6 Å thick, with its lowest 50% of atoms held.", "dft": "Plane-wave PAW DFT in our DFT code. Each adsorbed fragment and each step was calculated alone on a slab about 11 to 14 Å wide. Learned potentials proposed poses and paths, and rev-vdW-DF2 gave the structures and the adsorbates' harmonic vibrations. r²SCAN+rVV10, optB88-vdW and RPBE are single points on those. optB88-vdW is close kin to rev-vdW-DF2, so their agreement shows little. RPBE has no dispersion, and can leave a molecule unbound on those structures, which acts as a false barrier to its landing, so its kinetics means little for bulky precursors.", "network": "The steps were listed by rule: the loss of each ligand, the scissions of small fragments, chosen transfers of H and of ligands, and the ways to volatile products. A step outside that list may be faster. A metal complex or silane that any of our cycles doses is taken only in the pose in which it lands, even where a step makes it on the face. Some have a form that is lower by 0.2 to about 2 eV, so such a step can be far too slow. A larger ligand breaks down only by the one or two routes that a rough search with the learned potential PET-MAD found easiest, and takes H in one order. That choice matters: for one Ru precursor, adding other cycles' carbon fragments cut the growth 7 to 600 times, and the precursor's own deposition thousands of times.", "rates": "Harmonic transition-state theory, on the adsorbates' own modes less a saddle's lowest, with those under 50 cm⁻¹ raised to that, and ideal gases with their full entropy. There's no tunnelling, and equivalent paths count once. Diffusion and a molecule's landing in its adsorbed state are assumed to have no barrier. An atom joins or leaves a solid, with no barrier, as a bare adatom. On a flat face a lone one usually lies well above the solid, so the last ligand may leave more easily at a real step or island. A metal atom can also do so with one of the face's O, as at a kink, and in a further run with one halogen. Either can give etching, which may or may not be real. Where DFT's layers of a compound film's own elements, or of Al or Zn, gather into islands, atoms also pass straight between those and the solids, which can speed etching as well as growth, though a step's values are a lone adatom's. Other atoms first have to leave theirs.", "simulation": "Our own mean-field rate equations, with 15 sites a nm² and nothing fitted to measurements, ran from the clean face for up to 100 cycles. Residues can go on building up for thousands, so even a growth that isn't marked as still changing may later fall, or stop. By-products never return, one with a metal, Si or B but no C or H leaves no faster than its vapour pressure in that functional allows (where it isn't also a reactant, and the calculated solids and 100 Pa of O2 can make it up; RPBE's is often many powers of ten above the others', and can give false etching), and the face keeps its structure. In a cycle, residues stay on top and block the face, and a solid that their chemical potentials favour is only noted. The precursor was also run by itself, on the steps that all its cycles on this face share, and once more with its metal's carbides, nitrides, oxides and phosphides free to grow and one atomic layer of the film within reach. Any carbon of its own can also become graphite, with no barrier, in a third such run, and in no other. In those three its own O, and its N except on a nitride, are crowded as its other fragments are. No other solid has a surface of its own, so the model can miss the growth of an oxide that ends a real window. The cycles ended sooner only where they repeated exactly, or were very slow to integrate. Any others are marked as still changing if their deposit varied by over 5% plus 0.005 atoms a nm² in the last 30, unless they swing. A swing's mean can depend on the time steps. Bare foreign adatoms that are under 1e-20 a site name no solid, unless the face also holds islands of them, or bare carbon chains.", "crowding": "A fragment's binding weakens as in DFT's layers of it, or of one with the same two or more atoms other than H, and steeply beyond the densest, which a small cell can make too sharp for a large ligand. Any other, and NH3, is raised by the layer's spreading pressure times its van der Waals footprint, and if it's volatile by at most its binding. Any attraction in DFT's layers is left out, unless single atoms gather into islands. A gas with a calculated vapour pressure counts as volatile above 1e-4 Pa, a sharp switch that can itself start or stop the growth. Only this cycle's own layers lend their curves, so another cycle on this face may crowd the same fragment differently. A molecule that may lie on top of the layer takes almost no room, so one that evaporates slowly can pile up past a layer. A metal complex's saddle is raised as its reactants are, and any other by the mean of its two sides. There are no hydrogen bonds between unlike species, so NH3 and H2O are hindered too much. In 5678 of our rev-vdW-DF2 calculations of a fragment or a saddle in a layer of another, made after this rule was chosen, the mean rise was 0.52 eV, and 0.80 eV by this rule, whose mean error was 0.50 eV (77% of the rises' mean size). 40% of those layers were of O, CO, Cl or F, and 75% on pure metals. A full layer can jam, since a step's products need their whole size in it, which can give a false lack of growth. Growth can be very sensitive to those sizes: making one residue 7% smaller cut one cycle's a hundredfold, and giving fragments that differ only in H their own sizes, in place of one, moved some onsets by over 200 K, in several functionals alike. The model also assumes that H crowds only H, that bare metal atoms crowd only each other, that a co-reactant's own O, N, halogen, Si, B, Al or Zn species crowd only each other (but for O beside a halide or oxide precursor), and that all the rest crowd each other. In DFT's layers those groups do crowd each other. The assumption stands in for a real layer's defects and for reactions on top of it, so the groups' amounts can add up to more than a real face holds. One further run has a single group. Where a layer was calculated in two cells, and its lone fragment binds more strongly in the wider one than in the narrower, that gain counts as part of the crowding here, also for the fragments that take its curve, and so isn't in the printed steps."}, "checks_against_measurements": ["This model missed our pass mark against published processes (70% of each outcome right, and temperatures within 50 K, better than guessing their median and 75% in order). So did an earlier version, whose cases guided its changes. It ran at its own doses, on flat faces, and is fitted to no case, but wasn't built blind to any. Growth counted, self-limited or not, at any temperature that the paper tried, unless one foreign solid stayed favoured. The figures are rev-vdW-DF2's. Its new cases are too few for a pass. Of 6 processes that grew the metal, it grew it in 3, but all of those are just old cases with one more dose. In 6 that grew an oxide or a nitride, it grew no metal, but nothing else either. For 7 precursors, its temperatures of decomposition were a mean 219 K from the published ones (42% of the absolute temperature; +162 K with its sign), or 120 K (23%; +40 K) if their carbon can become graphite, against 85 K for guessing their median. Many of the published ones are only upper bounds, and one is disputed. On the old cases, which are no test of the changes, it grew the metal in 19 of the 24 that did (RPBE in 4, and rev-vdW-DF2 in 2 if every adsorbate crowds every other), and wrongly in 3 of the 11 that didn't. It was off by 78 K (16%; +58 K) in 18 lowest reported temperatures of growth, against 47 K for guessing, and by 267 K (50%; +255 K) in 8 of decomposition, or 126 K (24%; +37 K) with graphite, against 86 K. Temperatures outside 50 to 650 °C count as those ends, and without graphite 9 of the 15 precursors didn't decompose below 650 °C. Most of the processes that grew the metal burn the ligands of Ru, Rh or Ir, and none confirms the model's growth from a chloride, or of a silicide or an aluminide.", "Against the tabulated enthalpies of 26 whole reactions of 12 precursors (halides, carbonyls and RuO₄), for each molecule of precursor, the mean absolute error was 1.57 eV (47% of the mean size) in rev-vdW-DF2, 1.59 (47%) in r²SCAN+rVV10, 1.94 (57%) in optB88-vdW and 1.76 (52%) in RPBE. Every one was too far uphill in every method, so the methods' spread doesn't show this error. VASP repeated three of them in all but RPBE, and was a further 0.05 to 0.36 eV uphill (2% to 13% of the error). In rev-vdW-DF2, 93 differences between them of over 0.3 eV (5.1 on average) were 15% off, and 95% had the right sign. So rev-vdW-DF2 missed our pass mark (0.5 eV and 15%). For 3 that burn two precursors' ligands, the mean absolute error was 5.53 eV (8.9% of the mean size) in rev-vdW-DF2, 4.46 (7.1%) in r²SCAN+rVV10, 5.67 (9.1%) in optB88-vdW and 4.88 (7.8%) in RPBE. So rev-vdW-DF2 missed our pass mark (the same).", "Against 15 barriers of small molecules on Ru, Rh, Ir and NiAl, derived from measurements (three are those of functionals that match molecular beams, one of them RPBE), the mean absolute error was 0.41 eV (46% of the mean size) in rev-vdW-DF2, 0.50 (55%) in r²SCAN+rVV10, 0.35 (39%) in optB88-vdW and 0.16 (18%) in RPBE. On average rev-vdW-DF2 put the 7 from the gas 0.56 eV (77%) too low, the 5 splittings on the surface 0.29 eV (31%) too low and the 3 recombinations 0.28 eV (22%) too high. In rev-vdW-DF2, 29 differences between them of over 0.2 eV (0.87 on average) were 58% off, and 86% had the right sign. So rev-vdW-DF2 missed our pass mark (0.2 eV and 25%, with differences under 50% off and 85% right in sign). RPBE met it. Trends between faces are barely tested. No measured case had a halogen, a precursor or a large ligand, or was on Mo or a silicide.", "Against 9 binding energies of H, O and small molecules on Ru, Rh and Ir, derived from measurements, the mean absolute error was 0.33 eV (29% of the mean size) in rev-vdW-DF2, 0.49 (43%) in r²SCAN+rVV10, 0.33 (29%) in optB88-vdW and 0.29 (25%) in RPBE. In rev-vdW-DF2, all of them were too strong. RPBE's error is mostly that of NH₃ and two alkanes, which it binds too weakly or not at all. In rev-vdW-DF2, 7 differences between them of over 0.2 eV (0.61 on average) were 25% off, and 100% had the right sign. So rev-vdW-DF2 missed our pass mark (0.2 eV and 25%, with differences under 50% off and 85% right in sign). Trends between faces are barely tested. No measured case had a halogen, a precursor or a large ligand, or was on Mo or a compound."], "this_network": {"fragments": 96, "steps": {"with a saddle": 134, "with an estimated top": 3}, "layers": 18}, "how_steps_are_given": "Each functional's list is the reaction energy and the barrier (electronic, in eV), and log10 of the rate constant per second at 200, 300 and 400 °C. All are for the bare face, and count from reactants that lie apart, so crowding changes them. A rate is the constant times each reactant's coverage, and a landing's is for one site at its dose's pressure. The bonds and the prefactor are rev-vdW-DF2's, and the prefactor goes with the electronic barrier at 300 °C. The lists of fastest steps rank only scissions, chosen transfers and desorption, and not additions or most other reverse steps, which may be faster.", "cycle": {"simulation": "rev-vdW-DF2's at 400 °C", "outcome": "self-limited growth", "its last cycle's balance for each Rh atom, to two figures, without traces but with side reactions, which an endless supply of gas can make huge": "Rh(acac)(cod)(g) + 14 NH3(g) → Rh(s) + 11 HCN(g) + 2 CO(g) + 25 H2(g) + 1.4 N2(g)", "route": "One closed route along that cycle's net flows, for one unit of Rh. Others run beside it, so its net reaction needn't be the balance.", "net": {"reaction": "Rh(acac)(cod)(g) + 11 NH3(g) → Rh(s) + 11 HCN(g) + 2 CO(g) + 41/2 H2(g)", "electronic energy, and free energy at 200, 300 and 400 °C with each gas at 1 bar, in eV": {"rev-vdW-DF2": [27.28, 8.31, 5.37, 2.38], "r²SCAN+rVV10": [30.43, 11.46, 8.52, 5.53], "optB88-vdW": [26.0, 7.03, 4.09, 1.1], "RPBE": [24.98, 6.01, 3.07, 0.09]}, "agreement": "The functionals agree on the sign at 300 °C, where they differ by up to 5.45 eV, or 104% of its mean size.", "by_other_methods": {"about": "Enthalpy at 298 K, partly from measurement. The gases and the solid's free atoms are in each method, in Gaussians, with rev-vdW-DF2's vibrations. The atoms condense by their elements' measured enthalpies of sublimation (CRC Handbook, 2000), and a compound forms from its elements in rev-vdW-DF2. It has no spin–orbit coupling, whose lowering of a heavy atom would put deposition further downhill. No rate or simulation uses it. Against the tabulated enthalpies of 12 reductions of gaseous halides and oxides by H₂, the mean absolute error was 0.46 eV (20% of the mean size) in ωB97M-V, 0.55 (23%) in ωB97M(2) and 0.35 (15%) in CCSD(T). So ωB97M-V missed our pass mark (0.5 eV and 15%). On the 26 reactions by which the slabs' methods were checked, the mean absolute error was 0.72 eV (21% of the mean size) in ωB97M-V, 0.85 (25%) in ωB97M(2) and 0.32 (9.4%) in CCSD(T). On the 3 that burn ligands, the mean absolute error was 1.68 eV (2.7% of the mean size) in ωB97M-V, 1.68 (2.7%) in ωB97M(2) and 0.32 (2.1%) in CCSD(T) (on the 1 that gave a value). No scored case had Rh or Ir.", "enthalpy_at_25_°C_eV": {"CCSD(T)": 20.74, "ωB97M-V": 22.14, "ωB97M(2)": 21.62}}}, "doses": [{"dose": "Rh(acac)(cod)", "sum": "Rh(acac)(cod)(g) → Rh(s) + 1/3 CCHCHCHC* + 7/3 CCHCHC* + 2 CO(g) + 20/3 H2(g)", "steps": [{"step": "Rh(acac)(cod)(g) → Rh(acac)(cod)*", "rev-vdW-DF2": [-2.69, 0.0, 3.7, 3.6, 3.6], "r²SCAN+rVV10": [-3.38, 0.0, 3.7, 3.6, 3.6], "optB88-vdW": [-2.74, 0.0, 3.7, 3.6, 3.6], "RPBE": [0.5, 0.5, -8.7, -7.8, -7.1]}, {"step": "Rh(acac)(cod)* → Rh(cod)* + acac*", "rev-vdW-DF2": [0.01, 0.35, 10.0, 10.7, 11.2], "r²SCAN+rVV10": [0.12, 0.48, 8.7, 9.6, 10.3], "optB88-vdW": [0.04, 0.36, 9.9, 10.6, 11.1], "RPBE": [-0.37, 0.08, 12.9, 13.1, 13.1], "bonds_at_the_saddle": "Rh–O 3.06 Å", "log10_prefactor": 13.8}, {"step": "Rh(cod)* → Rh(cyclo[CH2CH2CHCHCH2CHCHCH])* + H*", "rev-vdW-DF2": [0.12, 0.98, 3.3, 4.9, 6.0], "r²SCAN+rVV10": [0.09, 0.9, 4.1, 5.5, 6.6], "optB88-vdW": [0.18, 1.06, 2.4, 4.2, 5.4], "RPBE": [0.2, 1.36, -0.8, 1.5, 3.2], "bonds_at_the_saddle": "C–H 1.18 Å", "log10_prefactor": 13.5}, {"step": "Rh(cyclo[CH2CH2CHCHCH2CHCHCH])* → Rh* + cyclo[CH2CH2CHCHCH2CHCHCH]*", "note": "Its top is the highest of several saddles.", "rev-vdW-DF2": [0.19, 1.14, 1.4, 3.3, 4.5], "r²SCAN+rVV10": [-0.02, 1.01, 2.8, 4.4, 5.5], "optB88-vdW": [0.3, 1.21, 0.6, 2.6, 4.0], "RPBE": [1.02, 1.96, -7.3, -4.0, -1.6], "bonds_at_the_saddle": "Rh–C 2.02 Å", "log10_prefactor": 13.3}, {"step": "cyclo[CH2CH2CHCHCH2CHCHCH]* → cyclo[CH2CHCHCHCH2CHCHCH]* + H*", "rev-vdW-DF2": [-0.43, 0.4, 9.9, 10.5, 10.9], "r²SCAN+rVV10": [-0.5, 0.38, 10.1, 10.6, 11.0], "optB88-vdW": [-0.34, 0.5, 8.9, 9.6, 10.2], "RPBE": [-0.25, 0.55, 8.4, 9.2, 9.8], "bonds_at_the_saddle": "C–H 1.48 Å", "log10_prefactor": 14.0}, {"step": "cyclo[CH2CHCHCHCH2CHCHCH]* → cyclo[CCHCH2CHCHCHCH2CH]* + H*", "rev-vdW-DF2": [0.06, 0.55, 8.6, 9.4, 10.0], "r²SCAN+rVV10": [0.03, 0.55, 8.5, 9.3, 9.9], "optB88-vdW": [0.13, 0.62, 7.8, 8.7, 9.4], "RPBE": [0.11, 0.61, 7.9, 8.8, 9.5], "bonds_at_the_saddle": "C–H 1.62 Å", "log10_prefactor": 14.2}, {"step": "cyclo[CCHCH2CHCHCHCH2CH]* → cyclo[CCCH2CHCHCHCH2CH]* + H*", "rev-vdW-DF2": [-0.12, 0.45, 9.4, 10.1, 10.5], "r²SCAN+rVV10": [-0.14, 0.46, 9.3, 10.0, 10.4], "optB88-vdW": [-0.06, 0.51, 8.8, 9.5, 10.1], "RPBE": [-0.08, 0.5, 8.9, 9.6, 10.1], "bonds_at_the_saddle": "C–H 1.57 Å", "log10_prefactor": 14.0}, {"step": "cyclo[CCCH2CHCHCHCH2CH]* → cyclo[CCCH2CHCHCCH2CH]* + H*", "rev-vdW-DF2": [-0.08, 0.58, 8.2, 9.0, 9.6], "r²SCAN+rVV10": [-0.11, 0.59, 8.0, 8.9, 9.5], "optB88-vdW": [0.08, 0.73, 6.6, 7.7, 8.5], "RPBE": [0.13, 0.79, 6.0, 7.2, 8.1], "bonds_at_the_saddle": "C–H 1.52 Å", "log10_prefactor": 14.1}, {"step": "cyclo[CCCH2CHCHCCH2CH]* → cyclo[CCCH2CHCHCCHCH]* + H*", "rev-vdW-DF2": [-0.29, 0.53, 9.0, 9.7, 10.3], "r²SCAN+rVV10": [-0.36, 0.49, 9.4, 10.1, 10.6], "optB88-vdW": [-0.18, 0.66, 7.6, 8.6, 9.3], "RPBE": [-0.19, 0.64, 7.9, 8.8, 9.5], "bonds_at_the_saddle": "C–H 1.49 Å", "log10_prefactor": 14.4}, {"step": "cyclo[CCCH2CHCHCCHCH]* → cyclo[CCCHCHCCHCHCH]* + H*", "rev-vdW-DF2": [-0.32, 0.69, 7.0, 8.1, 8.8], "r²SCAN+rVV10": [-0.42, 0.64, 7.4, 8.4, 9.2], "optB88-vdW": [-0.28, 0.76, 6.1, 7.4, 8.3], "RPBE": [-0.28, 0.75, 6.2, 7.5, 8.3], "bonds_at_the_saddle": "C–H 1.48 Å", "log10_prefactor": 14.1}, {"step": "cyclo[CCCHCHCCHCHCH]* → CCHCHCHCCHCHC*", "rev-vdW-DF2": [-0.56, 0.98, 3.1, 4.8, 6.1], "r²SCAN+rVV10": [-0.74, 0.96, 3.2, 4.9, 6.2], "optB88-vdW": [-0.52, 1.02, 2.5, 4.4, 5.7], "RPBE": [-0.53, 1.0, 2.8, 4.6, 5.9], "bonds_at_the_saddle": "C–C 1.95 Å", "log10_prefactor": 13.4}, {"step": "acac* → CH3C(O)CHC(CH2)O* + H*", "rev-vdW-DF2": [-0.29, 0.39, 10.5, 11.1, 11.4], "r²SCAN+rVV10": [-0.41, 0.32, 11.2, 11.6, 11.9], "optB88-vdW": [-0.25, 0.46, 9.8, 10.4, 10.9], "RPBE": [-0.26, 0.43, 10.1, 10.7, 11.2], "bonds_at_the_saddle": "C–H 1.42 Å", "log10_prefactor": 14.5}, {"step": "CH3C(O)CHC(CH2)O* → CH2C(O)CHC(CH2)O* + H*", "rev-vdW-DF2": [-0.4, 0.26, 10.7, 10.9, 11.1], "r²SCAN+rVV10": [-0.52, 0.2, 11.3, 11.4, 11.6], "optB88-vdW": [-0.29, 0.39, 9.3, 9.8, 10.2], "RPBE": [-0.12, 0.52, 7.9, 8.7, 9.2], "bonds_at_the_saddle": "C–H 1.44 Å", "log10_prefactor": 13.2}, {"step": "CH2C(O)CHC(CH2)O* → CH2C(O)CHC(CH)O* + H*", "rev-vdW-DF2": [0.54, 1.13, 3.2, 5.1, 6.4], "r²SCAN+rVV10": [0.63, 1.24, 2.0, 4.1, 5.5], "optB88-vdW": [0.62, 1.2, 2.4, 4.4, 5.8], "RPBE": [0.38, 0.99, 4.7, 6.3, 7.4], "bonds_at_the_saddle": "C–H 1.58 Å", "log10_prefactor": 15.0}, {"step": "CH2C(O)CHC(CH)O* → CH2C(O)CHCO* + CH*", "rev-vdW-DF2": [-0.68, 0.52, 7.8, 8.7, 9.4], "r²SCAN+rVV10": [-0.86, 0.52, 7.8, 8.7, 9.4], "optB88-vdW": [-0.59, 0.6, 7.0, 8.1, 8.8], "RPBE": [-0.45, 0.65, 6.4, 7.6, 8.4], "bonds_at_the_saddle": "C–C 1.82 Å", "log10_prefactor": 13.3}, {"step": "CCHCHCHCCHCHC* → CCHCHCHC* + CHCHC*", "times": "1/3", "rev-vdW-DF2": [0.22, 1.32, 0.3, 2.7, 4.4], "r²SCAN+rVV10": [0.16, 1.37, -0.3, 2.2, 4.0], "optB88-vdW": [0.2, 1.28, 0.7, 3.0, 4.7], "RPBE": [0.06, 1.23, 1.3, 3.5, 5.1], "bonds_at_the_saddle": "C–C 2.01 Å", "log10_prefactor": 14.3}, {"step": "CCHCHCHCCHCHC* → CHCHCHC* + CCHCHC*", "times": "2/3", "rev-vdW-DF2": [0.26, 1.37, -0.4, 2.1, 3.9], "r²SCAN+rVV10": [0.2, 1.45, -1.3, 1.3, 3.2], "optB88-vdW": [0.35, 1.34, -0.1, 2.3, 4.1], "RPBE": [0.24, 1.23, 1.1, 3.3, 4.9], "bonds_at_the_saddle": "C–C 1.98 Å", "log10_prefactor": 14.1}, {"step": "CH2C(O)CHCO* → CH2C(CH)O* + CO*", "rev-vdW-DF2": [-0.26, 0.82, 5.4, 6.9, 7.9], "r²SCAN+rVV10": [-0.28, 0.91, 4.4, 6.1, 7.3], "optB88-vdW": [-0.23, 0.81, 5.5, 7.0, 8.0], "RPBE": [-0.44, 0.6, 7.7, 8.8, 9.6], "bonds_at_the_saddle": "C–C 1.83 Å", "log10_prefactor": 14.1}, {"step": "CH2C(CH)O* → CH2C(C)O* + H*", "rev-vdW-DF2": [-0.1, 0.45, 10.3, 10.9, 11.4], "r²SCAN+rVV10": [-0.17, 0.56, 9.1, 10.0, 10.6], "optB88-vdW": [-0.02, 0.47, 10.1, 10.8, 11.3], "RPBE": [-0.04, 0.23, 12.6, 12.9, 13.1], "bonds_at_the_saddle": "C–H 1.55 Å", "log10_prefactor": 14.9}, {"step": "CH2C(C)O* → CH2CO* + C*", "rev-vdW-DF2": [-0.29, 0.55, 8.4, 9.3, 10.0], "r²SCAN+rVV10": [-0.39, 0.65, 7.3, 8.5, 9.3], "optB88-vdW": [-0.27, 0.54, 8.5, 9.4, 10.1], "RPBE": [-0.27, 0.39, 10.1, 10.8, 11.2], "bonds_at_the_saddle": "C–C 1.99 Å", "log10_prefactor": 14.2}, {"step": "CHCHCHC* → CCHCHC* + H*", "times": "2/3", "rev-vdW-DF2": [-0.25, 0.33, 10.8, 11.2, 11.5], "r²SCAN+rVV10": [-0.31, 0.3, 11.0, 11.4, 11.7], "optB88-vdW": [-0.21, 0.38, 10.2, 10.7, 11.1], "RPBE": [-0.23, 0.36, 10.4, 10.9, 11.3], "bonds_at_the_saddle": "C–H 1.57 Å", "log10_prefactor": 14.1}, {"step": "CH2CO* → CHCO* + H*", "rev-vdW-DF2": [-0.17, 0.5, 9.6, 10.3, 10.8], "r²SCAN+rVV10": [-0.14, 0.56, 8.9, 9.7, 10.3], "optB88-vdW": [-0.12, 0.55, 9.0, 9.8, 10.4], "RPBE": [-0.26, 0.4, 10.6, 11.2, 11.6], "bonds_at_the_saddle": "C–H 1.54 Å", "log10_prefactor": 14.7}, {"step": "CHCO* → CO* + CH*", "rev-vdW-DF2": [-1.19, 0.24, 11.0, 11.4, 11.7], "r²SCAN+rVV10": [-1.33, 0.2, 11.4, 11.8, 12.0], "optB88-vdW": [-1.13, 0.32, 10.1, 10.7, 11.0], "RPBE": [-1.11, 0.31, 10.2, 10.8, 11.1], "bonds_at_the_saddle": "C–C 1.59 Å", "log10_prefactor": 13.5}, {"step": "CO* → CO(g)", "times": "2", "rev-vdW-DF2": [2.1, 2.1, -5.7, -1.9, 0.7], "r²SCAN+rVV10": [2.3, 2.3, -7.8, -3.7, -0.8], "optB88-vdW": [2.0, 2.0, -4.6, -1.0, 1.5], "RPBE": [1.58, 1.58, -0.2, 2.7, 4.6], "log10_prefactor": 16.6}, {"step": "2 CH* → C2H2*", "times": "2/3", "rev-vdW-DF2": [0.46, 1.14, 0.6, 2.8, 4.3], "r²SCAN+rVV10": [0.57, 1.21, -0.1, 2.1, 3.7], "optB88-vdW": [0.4, 1.13, 0.7, 2.9, 4.4], "RPBE": [0.4, 1.13, 0.8, 2.9, 4.4], "bonds_at_the_saddle": "C–C 2.31 Å", "log10_prefactor": 12.8}, {"step": "C2H2* → CHC* + H*", "times": "2/3", "rev-vdW-DF2": [0.27, 0.97, 4.6, 6.2, 7.3], "r²SCAN+rVV10": [0.17, 0.93, 5.1, 6.6, 7.7], "optB88-vdW": [0.4, 1.09, 3.3, 5.1, 6.4], "RPBE": [0.39, 1.09, 3.3, 5.1, 6.4], "bonds_at_the_saddle": "C–H 1.61 Å", "log10_prefactor": 14.7}, {"step": "CHC* + CH* → CHCHC*", "times": "2/3", "rev-vdW-DF2": [0.07, 1.21, 0.1, 2.3, 3.9], "r²SCAN+rVV10": [0.16, 1.35, -1.4, 1.2, 2.9], "optB88-vdW": [0.0, 1.17, 0.5, 2.7, 4.2], "RPBE": [0.01, 1.19, 0.3, 2.5, 4.1], "bonds_at_the_saddle": "C–C 2.00 Å", "log10_prefactor": 13.0}, {"step": "CHCHC* + C* → CCHCHC*", "rev-vdW-DF2": [-0.54, 0.99, 2.3, 4.2, 5.5], "r²SCAN+rVV10": [-0.39, 1.15, 0.7, 2.8, 4.3], "optB88-vdW": [-0.56, 1.0, 2.2, 4.1, 5.4], "RPBE": [-0.59, 0.99, 2.4, 4.2, 5.5], "bonds_at_the_saddle": "C–C 2.08 Å", "log10_prefactor": 12.9}, {"step": "2 H* → H2*, with no saddle by assumption", "times": "20/3", "note": "Many starts of H2* fell apart as they relaxed on the learned potential PET-MAD, so the simulation lets it split and rejoin with no saddle, beside any path that has one. DFT didn't test that.", "reaction_energy_eV": {"rev-vdW-DF2": 0.57, "r²SCAN+rVV10": 0.62, "optB88-vdW": 0.53, "RPBE": 0.53}}, {"step": "H2* → H2(g)", "times": "20/3", "rev-vdW-DF2": [0.47, 0.47, 9.4, 10.2, 10.7], "r²SCAN+rVV10": [0.65, 0.65, 7.4, 8.6, 9.3], "optB88-vdW": [0.39, 0.39, 10.3, 10.9, 11.3], "RPBE": [0.22, 0.22, 12.0, 12.3, 12.6], "log10_prefactor": 14.3}, {"step": "Rh* → Rh(s)", "reaction_energy_eV": {"rev-vdW-DF2": -1.55, "r²SCAN+rVV10": -1.62, "optB88-vdW": -1.47, "RPBE": -1.36}}]}, {"dose": "NH3", "sum": "1/3 CCHCHCHC* + 7/3 CCHCHC* + 11 NH3(g) → 11 HCN(g) + 83/6 H2(g)", "steps": [{"step": "CCHCHCHC* → CHCHCHC* + C*", "times": "1/3", "rev-vdW-DF2": [0.58, 1.68, -4.7, -1.6, 0.5], "r²SCAN+rVV10": [0.44, 1.68, -4.7, -1.7, 0.5], "optB88-vdW": [0.71, 1.69, -4.8, -1.8, 0.4], "RPBE": [0.76, 1.72, -5.2, -2.0, 0.2], "bonds_at_the_saddle": "C–C 2.31 Å", "log10_prefactor": 13.1}, {"step": "CHCHCHC* → CCHCHC* + H*", "times": "1/3", "values": "as above"}, {"step": "CCHCHC* → CHCHC* + C*", "times": "8/3", "rev-vdW-DF2": [0.54, 1.53, -2.7, 0.0, 2.0], "r²SCAN+rVV10": [0.39, 1.54, -2.8, 0.0, 1.9], "optB88-vdW": [0.56, 1.56, -3.1, -0.3, 1.7], "RPBE": [0.59, 1.58, -3.3, -0.4, 1.6], "bonds_at_the_saddle": "C–C 2.08 Å", "log10_prefactor": 13.5}, {"step": "CHCHC* → CHC* + CH*", "times": "8/3", "rev-vdW-DF2": [-0.07, 1.14, 2.0, 4.1, 5.5], "r²SCAN+rVV10": [-0.16, 1.19, 1.5, 3.6, 5.1], "optB88-vdW": [0.0, 1.17, 1.7, 3.8, 5.2], "RPBE": [-0.01, 1.18, 1.6, 3.7, 5.2], "bonds_at_the_saddle": "C–C 2.00 Å", "log10_prefactor": 14.1}, {"step": "NH3(g) → NH3*", "times": "11", "rev-vdW-DF2": [-1.14, 0.0, 5.3, 5.2, 5.2], "r²SCAN+rVV10": [-1.26, 0.0, 5.3, 5.2, 5.2], "optB88-vdW": [-1.13, 0.0, 5.3, 5.2, 5.2], "RPBE": [-0.59, 0.0, 5.3, 5.2, 5.2]}, {"step": "CHC* → CH* + C*", "times": "8/3", "rev-vdW-DF2": [-0.45, 0.87, 3.6, 5.2, 6.3], "r²SCAN+rVV10": [-0.57, 0.85, 3.9, 5.4, 6.5], "optB88-vdW": [-0.45, 0.86, 3.7, 5.2, 6.3], "RPBE": [-0.42, 0.87, 3.6, 5.1, 6.3], "bonds_at_the_saddle": "C–C 2.29 Å", "log10_prefactor": 12.8}, {"step": "CH* → C* + H*", "times": "16/3", "rev-vdW-DF2": [0.28, 1.03, 3.5, 5.2, 6.4], "r²SCAN+rVV10": [0.17, 0.98, 3.9, 5.6, 6.8], "optB88-vdW": [0.35, 1.09, 2.8, 4.6, 5.9], "RPBE": [0.37, 1.1, 2.7, 4.5, 5.9], "bonds_at_the_saddle": "C–H 1.61 Å", "log10_prefactor": 14.2}, {"step": "NH3* + N* → NH2* + NH*", "times": "11", "rev-vdW-DF2": [0.05, 1.18, 1.1, 3.0, 4.3], "r²SCAN+rVV10": [0.06, 1.26, 0.1, 2.2, 3.7], "optB88-vdW": [0.04, 1.16, 1.2, 3.1, 4.4], "RPBE": [0.16, 1.21, 0.7, 2.6, 4.0], "bonds_at_the_saddle": "N–H 1.15 Å, N–H 1.61 Å", "log10_prefactor": 13.3}, {"step": "NH2* → NH* + H*", "times": "11", "rev-vdW-DF2": [-0.28, 0.91, 5.2, 6.6, 7.6], "r²SCAN+rVV10": [-0.34, 0.91, 5.1, 6.5, 7.6], "optB88-vdW": [-0.22, 0.98, 4.4, 6.0, 7.1], "RPBE": [-0.19, 1.01, 4.0, 5.7, 6.8], "bonds_at_the_saddle": "N–H 1.41 Å", "log10_prefactor": 14.6}, {"step": "NH* → H* + N*", "times": "22", "rev-vdW-DF2": [0.08, 1.17, 2.4, 4.3, 5.7], "r²SCAN+rVV10": [-0.01, 1.18, 2.2, 4.2, 5.6], "optB88-vdW": [0.15, 1.23, 1.8, 3.8, 5.3], "RPBE": [0.13, 1.2, 2.0, 4.0, 5.4], "bonds_at_the_saddle": "N–H 1.46 Å", "log10_prefactor": 14.6}, {"step": "C* + N* → CN*", "times": "11", "rev-vdW-DF2": [0.47, 1.88, -6.2, -2.8, -0.4], "r²SCAN+rVV10": [0.58, 2.05, -8.1, -4.3, -1.6], "optB88-vdW": [0.36, 1.87, -6.2, -2.8, -0.3], "RPBE": [0.3, 1.81, -5.5, -2.2, 0.2], "bonds_at_the_saddle": "C–N 1.84 Å", "log10_prefactor": 13.7}, {"step": "CN* + H* → HCN*", "times": "11", "rev-vdW-DF2": [-0.02, 0.82, 4.6, 6.1, 7.2], "r²SCAN+rVV10": [0.11, 0.87, 4.0, 5.6, 6.8], "optB88-vdW": [-0.05, 0.84, 4.4, 5.9, 7.0], "RPBE": [-0.04, 0.81, 4.6, 6.1, 7.2], "bonds_at_the_saddle": "C–H 1.44 Å", "log10_prefactor": 13.3}, {"step": "HCN* → HCN(g)", "times": "11", "rev-vdW-DF2": [1.53, 1.53, 0.9, 3.6, 5.5], "r²SCAN+rVV10": [1.79, 1.79, -1.9, 1.4, 3.6], "optB88-vdW": [1.42, 1.42, 2.1, 4.7, 6.4], "RPBE": [0.79, 0.79, 8.8, 10.2, 11.1], "log10_prefactor": 17.1}, {"step": "2 H* → H2*, with no saddle by assumption", "times": "83/6", "values": "as above"}, {"step": "H2* → H2(g)", "times": "83/6", "values": "as above"}]}]}, "competing_reactions": {"fastest_steps_of_each_reactant_and_ligand": {"Rh(acac)(cod)*": [{"step": "Rh(acac)(cod)* → Rh(cod)* + acac*", "values": "as above"}, {"step": "Rh(acac)(cod)* → Rh(CH3C(O)CHC(CH2)O)(cod)* + H*", "rev-vdW-DF2": [-0.3, 0.44, 9.5, 10.1, 10.5], "r²SCAN+rVV10": [-0.43, 0.38, 10.1, 10.6, 11.0], "optB88-vdW": [-0.22, 0.55, 8.4, 9.2, 9.8], "RPBE": [-0.17, 0.55, 8.3, 9.1, 9.7], "bonds_at_the_saddle": "C–H 1.40 Å", "log10_prefactor": 14.0}, {"step": "Rh(acac)(cod)* → Rh(cyclo[CH2CH2CHCHCH2CHCHCH])(acac)* + H*", "rev-vdW-DF2": [-0.28, 0.74, 6.5, 7.6, 8.4], "r²SCAN+rVV10": [-0.43, 0.71, 6.8, 7.8, 8.6], "optB88-vdW": [-0.13, 0.89, 4.9, 6.2, 7.2], "RPBE": [0.23, 1.06, 3.1, 4.8, 6.0], "bonds_at_the_saddle": "C–H 1.54 Å", "log10_prefactor": 14.1}, {"step": "Rh(acac)(cod)* → Rh(acac)(cod)(g)", "rev-vdW-DF2": [2.69, 2.69, -8.6, -3.6, -0.1], "r²SCAN+rVV10": [3.38, 3.38, -16.0, -9.6, -5.2], "optB88-vdW": [2.74, 2.74, -9.2, -4.1, -0.5], "RPBE": [-0.5, 0.0, 13.0, 13.1, 13.1], "log10_prefactor": 20.0}], "NH3*": [{"step": "NH3* → NH3(g)", "rev-vdW-DF2": [1.14, 1.14, 4.3, 6.2, 7.5], "r²SCAN+rVV10": [1.26, 1.26, 3.0, 5.1, 6.5], "optB88-vdW": [1.13, 1.13, 4.4, 6.2, 7.5], "RPBE": [0.59, 0.59, 10.1, 11.0, 11.6], "log10_prefactor": 16.2}, {"step": "acac* + NH3* → Hacac* + NH2*", "rev-vdW-DF2": [0.24, 0.91, 2.9, 4.5, 5.6], "r²SCAN+rVV10": [0.23, 0.92, 2.8, 4.3, 5.5], "optB88-vdW": [0.29, 0.9, 3.0, 4.6, 5.7], "RPBE": [0.36, 0.97, 2.2, 3.9, 5.1], "bonds_at_the_saddle": "N–H 1.76 Å, O–H 1.02 Å", "log10_prefactor": 12.5}, {"step": "NH3* + O* → NH2* + OH*", "rev-vdW-DF2": [0.42, 1.04, 2.2, 4.0, 5.2], "r²SCAN+rVV10": [0.34, 1.04, 2.1, 3.9, 5.2], "optB88-vdW": [0.44, 1.03, 2.2, 4.0, 5.3], "RPBE": [0.59, 1.06, 1.9, 3.7, 5.0], "bonds_at_the_saddle": "N–H 2.11 Å, H–O 0.99 Å", "log10_prefactor": 13.1}, {"step": "NH3* → NH2* + H*", "rev-vdW-DF2": [0.13, 1.37, -0.7, 1.6, 3.2], "r²SCAN+rVV10": [0.05, 1.38, -0.8, 1.5, 3.1], "optB88-vdW": [0.19, 1.42, -1.3, 1.1, 2.7], "RPBE": [0.29, 1.52, -2.3, 0.2, 2.0], "bonds_at_the_saddle": "N–H 1.43 Å", "log10_prefactor": 13.6}], "acac*": [{"step": "acac* → CH3C(O)CHC(CH2)O* + H*", "values": "as above"}, {"step": "acac* + NH3* → Hacac* + NH2*", "values": "as above"}], "cod*": [{"step": "cod* → cyclo[CH2CH2CHCHCH2CHCHCH]* + H*", "rev-vdW-DF2": [-0.63, 0.23, 11.5, 11.7, 11.9], "r²SCAN+rVV10": [-0.7, 0.22, 11.5, 11.7, 11.9], "optB88-vdW": [-0.54, 0.31, 10.6, 11.0, 11.3], "RPBE": [-0.46, 0.35, 10.1, 10.6, 11.0], "bonds_at_the_saddle": "C–H 1.33 Å", "log10_prefactor": 13.7}, {"step": "cod* → cod(g)", "rev-vdW-DF2": [2.06, 2.06, -3.5, 0.4, 3.1], "r²SCAN+rVV10": [2.57, 2.57, -9.0, -4.1, -0.8], "optB88-vdW": [1.95, 1.95, -2.3, 1.3, 3.9], "RPBE": [-0.06, 0.0, 13.0, 13.1, 13.1], "log10_prefactor": 18.5}]}, "the_precursor_alone": {"about": "One dose and purge of the precursor on the clean face at 400 °C, in rev-vdW-DF2's simulation.", "gases_given_off_less_taken_up_per_nm2": {"H2(g)": 11, "CO(g)": 3.3, "Rh(acac)(cod)(g)": -1.7}, "left_on_each_nm2": {"CCHCHC*": 2.9, "CCHCHCHC*": 1.4}, "one_of_its_routes": "Rh(acac)(cod)(g) → Rh(s) + CCHCHCHC* + 3/2 CCHCHC* + 2 CO(g) + 13/2 H2(g)", "steps": [{"step": "Rh(acac)(cod)(g) → Rh(acac)(cod)*", "values": "as above"}, {"step": "Rh(acac)(cod)* → Rh(cod)* + acac*", "values": "as above"}, {"step": "Rh(cod)* → Rh(cyclo[CH2CH2CHCHCH2CHCHCH])* + H*", "values": "as above"}, {"step": "Rh(cyclo[CH2CH2CHCHCH2CHCHCH])* → Rh* + cyclo[CH2CH2CHCHCH2CHCHCH]*", "values": "as above"}, {"step": "cyclo[CH2CH2CHCHCH2CHCHCH]* → cyclo[CH2CHCHCHCH2CHCHCH]* + H*", "values": "as above"}, {"step": "cyclo[CH2CHCHCHCH2CHCHCH]* → cyclo[CCHCH2CHCHCHCH2CH]* + H*", "values": "as above"}, {"step": "cyclo[CCHCH2CHCHCHCH2CH]* → cyclo[CCCH2CHCHCHCH2CH]* + H*", "values": "as above"}, {"step": "cyclo[CCCH2CHCHCHCH2CH]* → cyclo[CCCH2CHCHCCH2CH]* + H*", "values": "as above"}, {"step": "cyclo[CCCH2CHCHCCH2CH]* → cyclo[CCCH2CHCHCCHCH]* + H*", "values": "as above"}, {"step": "cyclo[CCCH2CHCHCCHCH]* → cyclo[CCCHCHCCHCHCH]* + H*", "values": "as above"}, {"step": "cyclo[CCCHCHCCHCHCH]* → CCHCHCHCCHCHC*", "values": "as above"}, {"step": "acac* → CH3C(O)CHC(CH2)O* + H*", "values": "as above"}, {"step": "CH3C(O)CHC(CH2)O* → CH2C(O)CHC(CH2)O* + H*", "values": "as above"}, {"step": "CH2C(O)CHC(CH2)O* → CH2C(O)CHC(CH)O* + H*", "values": "as above"}, {"step": "CH2C(O)CHC(CH)O* → CH2C(O)CHCO* + CH*", "values": "as above"}, {"step": "CCHCHCHCCHCHC* → CCHCHCHC* + CHCHC*", "values": "as above"}, {"step": "CH2C(O)CHCO* → CH2C(CH)O* + CO*", "values": "as above"}, {"step": "CH2C(CH)O* → CH2C(C)O* + H*", "values": "as above"}, {"step": "CH2C(C)O* → CH2CO* + C*", "values": "as above"}, {"step": "CH2CO* → CHCO* + H*", "values": "as above"}, {"step": "CHCO* → CO* + CH*", "values": "as above"}, {"step": "CO* → CO(g)", "times": "2", "values": "as above"}, {"step": "2 CH* → C2H2*", "times": "1/2", "values": "as above"}, {"step": "C2H2* → CHC* + H*", "times": "1/2", "values": "as above"}, {"step": "CHC* + CH* → CHCHC*", "times": "1/2", "values": "as above"}, {"step": "CHCHC* + CH* → CHCHCHC*", "times": "1/2", "rev-vdW-DF2": [0.0, 0.92, 3.0, 4.7, 5.9], "r²SCAN+rVV10": [0.09, 1.05, 1.6, 3.6, 5.0], "optB88-vdW": [0.0, 0.94, 2.7, 4.5, 5.7], "RPBE": [0.01, 0.95, 2.7, 4.5, 5.7], "bonds_at_the_saddle": "C–C 1.94 Å", "log10_prefactor": 12.8}, {"step": "CHCHCHC* → CCHCHC* + H*", "times": "1/2", "values": "as above"}, {"step": "CHCHC* + C* → CCHCHC*", "values": "as above"}, {"step": "2 H* → H2*, with no saddle by assumption", "times": "13/2", "values": "as above"}, {"step": "H2* → H2(g)", "times": "13/2", "values": "as above"}, {"step": "Rh* → Rh(s)", "values": "as above"}]}, "by_thermodynamics": {"about": "Each reactant's most favourable overall reaction by itself or with the film, whatever its rate, among the calculated solids and this network's gases, by rev-vdW-DF2's free energy at 300 °C.", "Rh(acac)(cod)": {"reaction": "Rh(acac)(cod)(g) → Rh(s) + 29/4 C(s) + CO2(g) + 19/4 CH4(g)", "electronic energy, and free energy at 200, 300 and 400 °C with each gas at 1 bar, in eV": {"rev-vdW-DF2": [-4.42, -7.87, -8.51, -9.13], "r²SCAN+rVV10": [-4.42, -7.87, -8.51, -9.14], "optB88-vdW": [-4.48, -7.93, -8.57, -9.19], "RPBE": [-4.36, -7.81, -8.45, -9.07]}, "agreement": "The functionals agree on the sign at 300 °C, where they differ by up to 0.12 eV, or 1% of its mean size."}, "NH3": {"reaction": "NH3(g) → 3/2 H2(g) + 1/2 N2(g)", "electronic energy, and free energy at 200, 300 and 400 °C with each gas at 1 bar, in eV": {"rev-vdW-DF2": [0.84, -0.01, -0.12, -0.24], "r²SCAN+rVV10": [0.99, 0.14, 0.03, -0.09], "optB88-vdW": [0.77, -0.08, -0.19, -0.31], "RPBE": [0.8, -0.05, -0.16, -0.28]}, "agreement": "The functionals disagree on the sign at 300 °C, where they differ by up to 0.22 eV, or 176% of its mean size."}}, "decomposition_in_the_gas": {"method": "Single points in Gaussian bases in our DFT code, on PBE0-D3(BJ) structures, for the single steps that a search with the learned potential OrbMol-v2 found likeliest. Saddles have transition-state theory's rates, and bonds that break without one a ceiling, from rejoining at every collision. The rates are for 10 Pa of the vapour in 100 Pa of N2, and are forward ones alone, so less is lost where the products rejoin. Surfaces, chains and routes of several steps aren't counted, and can be far faster. Against 5 measured rates of silanes' and aluminium alkyls' eliminations at high pressure, the rates were off by a mean factor of 18.1 in ωB97M-V, 19.8 in PBE0-D3(BJ) and 86.0 in r²SCAN-D4. As free-energy barriers, in ωB97M-V, 8 differences between them of over 0.2 eV (0.68 on average) were 29% off, and 100% had the right sign. So ωB97M-V missed our pass mark (tenfold, with differences under 50% off and 85% right in sign). No transition metal's rate was checked, nor the slowing at low pressure. These rates aren't in the simulation.", "Rh(acac)(cod)": {"fastest_at_400_°C": "Rh(acac)(cod) → Rh(CH3)(cod) + CH3C(O)CHCO", "doubts": ["A cyclic diene can pass its hydrogens to the metal and on to another ligand, or lose them as H2, in several steps, which the total lacks."], "log10 of a ceiling on the calculated channels' forward rate per second at 200, 300 and 400 °C": {"ωB97M-V": [-12.1, -6.2, -2.0], "PBE0-D3(BJ)": [-12.2, -6.2, -2.1], "r²SCAN-D4": [-12.0, -6.1, -1.9], "ωB97M(2)": [-13.1, -7.0, -2.7], "CCSD(T)": [-12.6, -6.6, -2.4]}}, "NH3": {"fastest_at_400_°C": "NH3 → NH2 + H", "log10 of a ceiling on the calculated channels' forward rate per second at 200, 300 and 400 °C": {"ωB97M-V": [-38.2, -29.6, -23.6], "PBE0-D3(BJ)": [-36.8, -28.6, -22.7], "r²SCAN-D4": [-36.3, -28.1, -22.3], "ωB97M(2)": [-38.4, -29.8, -23.8], "CCSD(T)": [-37.9, -29.4, -23.5]}}}}, "simulated_growth": {"about": "Simulated every 25 °C. Growth is the metal's atoms a nm² in the last cycle, and counts from 0.15. It's unlimited, as in chemical vapour deposition, if it's over 30 or if a dose of the precursor by itself still deposits over a quarter as much after 200 to 1,900 s of it, on the shared steps, which lack any traps or routes that this cycle's add. That deposit may then still be changing, by tenfold or more. What one reactant deposits otherwise is named at about that share, and etching is a net loss of the metal. Such rates assume an endless supply of gas. Self-limited growth needn't be saturated, since the cycle may clear the residues that stop a reactant by itself. A window is where growth is self-limited, the metal's share of the deposit is within 9 at.% of the film's, the precursor doesn't go on depositing with its residues, and no foreign solid is named. One is named only if it's favoured at the end of every dose (in unlimited growth, of the precursor's), among the elements and the incomplete set of compounds, nearly all binary, that were calculated. The face also has to hold over one atom a nm² of each of its foreign elements, even if only in whole ligands, so a solid may be favoured within a window too. Of several, the one that gains most for each of its atoms is named, though another may be more stable. Where the cycles swing, and no solid passes that test in all of them, one that passes it in over half of them is named. Wherever growth passed those tests as self-limited, up to five cycles were also run with the precursor's dose 100 times as long, and likewise with that of any co-reactant with Al or Zn. The precursor's part of a deposit is its metal, and that co-reactant's is all the rest. Unless that part was then under 4.5 atoms a nm², or under 7.5 times the usual growth, whole runs followed with the dose 10 and 100 times as long, and one that swings gives its mean. A rise from one length to the next is steep if each usual dose's length adds over 0.15 atoms a nm², and over a quarter of the usual growth. Growth doesn't count as self-limited where that part passes 45 atoms a nm² (80 for the precursor on a metal, with a co-reactant of Si or B, or with one of Al or Zn where the precursor alone deposits under 0.15) with or after a steep rise, even if it then levels off. Where the hundredfold dose gave under 45, but over 13.5 and over 22.5 times the usual growth, a dose 1,000 times as long was run too, which counts only if its own rise is steep. All those runs start from the clean face, which a longer dose can poison sooner, so a rise can be missed. The amounts are given up to 400 °C, and not for the further runs. All four functionals put every checked deposition from a halide, a carbonyl or RuO4 too far uphill, by about half of its enthalpy's mean size, so a lack of growth, or etching, may be false even where they agree.", "doubt": "The precursor's carbon has no sink in the model's main runs, so any that stays shuts the face, and limits the growth by assumption. A lack of deposition by the precursor alone, or a window's upper end, is therefore no sign that it's stable. In the other limit, if its carbon can also become graphite with no barrier, which may be too easy, the precursor alone first goes on depositing at 375 °C in rev-vdW-DF2. Only bare C atoms and chains become graphite, so any other fragments can jam the face, and delay that by over 100 K. At 375 °C in r²SCAN+rVV10; 375 to 400 °C in optB88-vdW the cycles don't settle, but swing, and their mean is given. Such swings need the model's uniform layer, and may not be real. Whether rev-vdW-DF2 has a window rests on which adsorbates are assumed to crowd each other.", "rev-vdW-DF2": {"outcomes": {"50 to 325 °C": "no growth of Rh, with solid C favoured", "350 °C": "self-limited growth, with solid C favoured", "375 to 650 °C": "self-limited growth"}, "°C": [100, 150, 200, 250, 300, 350, 400], "Rh in a cycle": [0, 0, 0, 0, 0, 0.99, 1.7], "Rh from the precursor alone, with no sink for its carbon": [0, 0, 0, 0, 0, 0, 0], "Rh from the precursor alone, if its residues can form solids, and its carbon graphite, with no barrier": [0, 0, 0, 0, 0, 0, 2.6], "where_the_layer_swings_from_cycle_to_cycle_so_that_the_last_ones'_mean_is_given": "350 °C", "C left in broken ligands by its first dose": [12, 18, 19, 18, 18, 18, 18], "at_325_°C_where_the_cycles_give_no_growth": {"left_on_each_nm2": {"N*": 6.1, "CCHCHC*": 4.2, "CCHCHCHC*": 0.17}, "most_limiting_step": "C* + N* → CN*, in the dose and purge of NH3. Its barrier on the bare face is 1.88 eV. Made ten times faster both ways, it raises the growth a few cycles later from 0.003 to 0.17, the most of 36 tried that pile up no residue. Over the last 20 of 200 more cycles the mean growth is 0.13 with that haste, and 0.003 without."}}, "r²SCAN+rVV10": {"outcomes": {"50 to 375 °C": "no growth of Rh, with solid C favoured", "400 to 650 °C": "self-limited growth"}, "°C": [100, 150, 200, 250, 300, 350, 400], "Rh in a cycle": [0, 0, 0, 0, 0, 0, 1.7], "Rh from the precursor alone, with no sink for its carbon": [0, 0, 0, 0, 0, 0, 0], "Rh from the precursor alone, if its residues can form solids, and its carbon graphite, with no barrier": [0.0059, 0, 0, 0, 0, 0, 2.4], "where_the_layer_swings_from_cycle_to_cycle_so_that_the_last_ones'_mean_is_given": "375 °C", "C left in broken ligands by its first dose": [17, 18, 18, 18, 18, 18, 18], "at_375_°C_where_the_cycles_give_no_growth": {"left_on_each_nm2": {"N*": 6.0, "CCHCHC*": 2.4, "CCHCHCHC*": 1.7, "CN*": 0.17}}}, "optB88-vdW": {"outcomes": {"50 to 375 °C": "no growth of Rh, with solid C favoured", "400 °C": "self-limited growth, with solid C favoured", "425 to 650 °C": "self-limited growth"}, "°C": [100, 150, 200, 250, 300, 350, 400], "Rh in a cycle": [0, 0, 0, 0, 0, 0, 0.57], "Rh from the precursor alone, with no sink for its carbon": [0.018, 0, 0, 0, 0, 0, 0], "Rh from the precursor alone, if its residues can form solids, and its carbon graphite, with no barrier": [0.021, 0, 0, 0, 0, 0, 0], "where_the_layer_swings_from_cycle_to_cycle_so_that_the_last_ones'_mean_is_given": "375 to 400 °C", "C left in broken ligands by its first dose": [14, 17, 22, 21, 20, 20, 19], "at_375_°C_where_the_cycles_give_no_growth": {"left_on_each_nm2": {"N*": 5.4, "CCHCHC*": 2.7, "CCHCHCHC*": 1.1, "CCHCHCHCCHCHC*": 0.21}}}, "RPBE": {"outcomes": {"50 to 650 °C": "no growth of Rh"}, "°C": [100, 150, 200, 250, 300, 350, 400], "Rh in a cycle": [0, 0, 0, 0, 0, 0, 0], "Rh from the precursor alone, with no sink for its carbon": [0, 0, 0, 0, 0, 0, 0], "Rh from the precursor alone, if its residues can form solids, and its carbon graphite, with no barrier": [0, 0, 0, 0, 0, 0, 0], "C left in broken ligands by its first dose": [0, 0, 0, 0, 0, 0, 0], "at_400_°C_where_the_cycles_give_no_growth": {"left_on_each_nm2": {"N*": 2.7}, "most_limiting_step": "Rh(acac)(cod)* → Rh(cod)* + acac*, in the dose and purge of Rh(acac)(cod). Its barrier on the bare face is 0.08 eV. Made ten times faster both ways, it raises the growth a few cycles later from 1.2e-06 to 2.3e-06, the most of 42 tried that pile up no residue. Over the last 20 of 200 more cycles the mean growth is 2.3e-06 with that haste, and 1.2e-06 without."}}, "rev-vdW-DF2, if every adsorbate crowds every other": {"50 to 650 °C": "no growth of Rh, with solid C favoured"}}, "one_simulated_cycle": {"about": "Cycle 3 of rev-vdW-DF2's simulation at 400 °C, on each nm². Only the largest amounts are given.", "doses": [{"dose": "Rh(acac)(cod)", "gases_given_off_less_taken_up": {"H2(g)": 11, "CO(g)": 3.3, "Rh(acac)(cod)(g)": -1.7, "HCN(g)": 0.43, "N2(g)": 0.087, "CH2CO(g)": 0.0067}, "left_after_its_purge": {"N*": 4.2, "CCHCHC*": 3.0, "CCHCHCHC*": 1.2, "CN*": 0.075}}, {"dose": "NH3", "gases_given_off_less_taken_up": {"H2(g)": 30, "NH3(g)": -23, "HCN(g)": 18, "N2(g)": 2.3}, "left_after_its_purge": {"N*": 4.8}}]}, "simulated_window_up_to_400_°C": {"rev-vdW-DF2": "375 to 400 °C", "r²SCAN+rVV10": "400 °C", "optB88-vdW": "none", "RPBE": "none", "agreement": "The functionals disagree on whether there is one.", "rev-vdW-DF2, if every adsorbate crowds every other": "none", "what the precursor's own deposition leaves of each window if its carbon can also become graphite with no barrier": {"rev-vdW-DF2": "none", "r²SCAN+rVV10": "none"}, "caveat": "Within rev-vdW-DF2's window, a long dose of the precursor by itself favours solid C. It might go on decomposing on that solid, which the model can't show, so a real window may end far lower.", "solids_within_a_cycle": "At 400 °C rev-vdW-DF2 favours solid C after Rh(acac)(cod), by 0.77 eV an atom. The model keeps such atoms on top, for another dose to remove, so a real film may be less pure, or that solid.", "self-limited growth, without the window's other conditions": {"rev-vdW-DF2": "350 to 400 °C", "r²SCAN+rVV10": "400 °C", "optB88-vdW": "400 °C", "RPBE": "none"}}}